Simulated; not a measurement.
{"formula": "Sr5Sb2OS", "space_group": "P4/mmm", "property": "Mössbauer parameters", "of": {"nucleus": "121Sb"}, "method": {"name": "r²SCAN+rVV10", "program": "dft", "known_error": "In our tests its isomer shifts missed 16 measured ones by 0.5 mm/s on average, and its quadrupole couplings missed 83 measured ones of various elements, three of them Sb's, by 10% in the median."}, "notes": ["The parameters are for atoms at rest. Velocities are for the γ ray of 37.13 keV. The coupling is eQVzz, for the ground level's tabulated quadrupole moment Q of −543 mb (Stone, IAEA, INDC(NDS)-0833, 2021).", "The isomer shift is against InSb, from the density at the nucleus by a straight line that is fitted to the measured shifts of 16 sites. In our tests that line put InSb itself at +0.47 mm/s, and not at zero. How well it ranks similar crystals hasn't been tested.", "Spin–orbit coupling is left out, which can move the gradients at and beside Sb. In our tests it moved some heavy elements' by next to nothing, and Bi's in Bi₂Se₃ by over half.", "The remaining notes are on the crystal's structure and ground state.", "The gap in r²SCAN+rVV10 is typically 20 to 30% too narrow, by our tests.", "With spin–orbit coupling a gap in r²SCAN+rVV10 is usually too narrow, so it needn't be nearer the real one than the gap without."], "values": {"sites": {"Sb": {"isomer_shift_mm_per_s": 1.74, "quadrupole_coupling_mm_per_s": -0.26, "Vzz_1e21_V_per_m2": 0.58, "asymmetry": 0, "Vzz_axis": "along c (towards a neighbouring Sr)"}}}, "structure": {"cell": {"a": 4.852, "c": 11.596}, "sites": [["Sr", "1a", 0, 0, 0], ["Sr", "2e", 0, 0.5, 0.5], ["Sr", "2h", 0.5, 0.5, 0.2475], ["Sb", "2g", 0, 0, 0.2911], ["O", "1d", 0.5, 0.5, 0.5], ["S", "1c", 0.5, 0.5, 0]], "relaxed_in": "r²SCAN+rVV10", "starting_structure": "a calculated one from the Alexandria database"}, "ground_state": {"method": "r²SCAN+rVV10", "program": "dft", "energy_above_hull_meV_per_atom": 70, "magnetic_order": "none"}, "notes_on_the_results": {"notes": ["By Löwdin's projections, Sb's valence shell holds 1.43 s and 4.04 p electrons, of which the p orbital along the axis of Vzz holds 1.35 electrons, and the two across it 1.34 each on average. These counts move charge from anions to cations, so they compare only between sites with like neighbours, and to about 0.03 electron. In our tests an imbalance of under 0.2 electron followed the gradient poorly. In a few test crystals an s electron was worth about −19 mm/s of shift, and a p electron +1."]}, "run_times": {"this_property": ["r²SCAN+rVV10 single point with electric field gradients (9 atoms, 144 k-points): 17 s on 4 vCPUs (AMD EPYC).", "r²SCAN+rVV10 single point (9 atoms, 144 k-points): 14 s on 4 vCPUs (AMD EPYC).", "Together these used 2.1 vCPU-minutes."]}}